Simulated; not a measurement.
{"step": "cyclo[CCHCH2CH2CHCH]* → cyclo[CCHCH2CHCHCH]* + H*", "face": "Co(0001)", "about": "Part of a network of reactions for the thermal atomic layer deposition of Co on itself. The slab was cut from the crystal at rev-vdW-DF2's lattice (a = 2.478, c = 4.003 Å), and is 6.0 Å thick, with its lowest 50% of atoms held. It's a magnet in rev-vdW-DF2, with up to 1.7 μB on an atom, and the learned potentials that proposed its structures take no spin. In rev-vdW-DF2's tests of this slab with Cl, CO and an adatom, a finer k-mesh than the energies' moved an energy of adsorption by up to 0.02 eV (1.2%), a wider cell (where the site was the same) by 0.01 eV (0.7%), and more held layers by 0.02 eV (0.9%), where the percentages are of those energies' mean size. r²SCAN+rVV10 makes the clean slab a stronger magnet than rev-vdW-DF2 does (1.80 μB an atom against 1.67), and can stand apart on it: counted from CH₄ and H₂, it puts a C atom 0.67 eV higher, against at most 0.13 on the pure metals without spin.", "method": "Plane-wave PAW DFT in our DFT code. rev-vdW-DF2 made the structures and vibrations, from starts that learned potentials proposed, and r²SCAN+rVV10, optB88-vdW and RPBE are single points on those structures. optB88-vdW is close kin to rev-vdW-DF2, so their agreement shows little, and RPBE has no dispersion, so it binds large fragments too weakly. A star marks what is adsorbed. Each fragment is alone in its cell on a clean face, where a film that grows is crowded and rough. Energies are electronic, with no zero-point energy unless they say so. The slab is Co64, with its lowest 32 atoms held, in a cell of 0.85 nm² by 22.5 Å, with a dipole correction. Its k-mesh is 2×2 shifted for structures and 3×3 shifted for energies, which are extrapolated from a Gaussian smearing of 0.2 eV. Each energy had a search for lower electronic states. rev-vdW-DF2's also tested for a magnet, and the other methods have spin only where it found one. Wavenumbers are with the slab held still, so by the reduced mass the stretch of a bond to one of its atoms is too low, by up to about half where that atom is much the lighter. Reactants and products are each at their lowest found, and apart, from runs that aren't among those timed here. Atoms count as bonded within 1.22 times the sum of their covalent radii plus 0.1 Å, and hollows of different stacking aren't told apart.", "search": "The learned potential PET-MAD began 18 scans and 40 guesses with the bonds half made, and refined the lowest, which it also tried at 24 other places. Another learned potential climbed from 32 copies of the lowest tops. DFT tried 1 of the lowest paths, and a lower one may exist. Moves between sites and conformers are taken to be faster than the step. One calculator jumped between all these structures, which is the likely cause of any warning on its trajectory's energy.", "known_errors": ["Against 15 barriers of small molecules on Ru, Rh, Ir and NiAl, derived from measurements (three are those of functionals that match molecular beams, one of them RPBE), the mean absolute error was 0.41 eV (46% of the mean size) in rev-vdW-DF2, 0.50 (55%) in r²SCAN+rVV10, 0.35 (39%) in optB88-vdW and 0.16 (18%) in RPBE. On average rev-vdW-DF2 put the 7 from the gas 0.56 eV (77%) too low, the 5 splittings on the surface 0.29 eV (31%) too low and the 3 recombinations 0.28 eV (22%) too high. In rev-vdW-DF2, 29 differences between them of over 0.2 eV (0.87 on average) were 58% off, and 86% had the right sign. So rev-vdW-DF2 missed our pass mark (0.2 eV and 25%, with differences under 50% off and 85% right in sign). RPBE met it. Trends between faces are barely tested. No measured case had a halogen, a precursor or a large ligand, or was on Mo or a silicide.", "A random 162 steps were searched again on PET-MAD alone, about three times as hard and from another seed. In rev-vdW-DF2 its top was over 0.1 eV lower (about 14% of a typical barrier) in 24, and that much higher in 11. Only 10 of the lower ones were converged saddles that lead to the products, and those were at most 0.5 eV lower.", "As a test of the program alone, VASP made r²SCAN+rVV10 single points on the same structures for 1099 steps of smaller fragments without spin. Its barriers differed from our DFT code's by a mean 0.004 eV (0.6% of their mean size), and by at most 0.03."], "outcome": "The top is a saddle that was converged on DFT's forces, with a negative curvature along its mode. DFT relaxations from its two sides gave the structures before and after it. Those could stop at 0.05 eV/Å, so either may be a shelf and no true minimum.", "top_above_the_reactants_eV": {"rev-vdW-DF2": 0.26, "r²SCAN+rVV10": 0.33, "optB88-vdW": 0.36, "RPBE": 0.45, "range": "0.19 eV, 54% of their mean size (0.10 eV without RPBE)"}, "reaction_energy_eV": {"rev-vdW-DF2": -0.29, "r²SCAN+rVV10": -0.34, "optB88-vdW": -0.22, "RPBE": -0.1, "range": "0.24 eV, 101% of their mean size (0.12 eV without RPBE)", "signs": "agree"}, "rates": {"about": "By transition-state theory, at kT/h over the highest in free energy of the top and the two sides, with no tunnelling, diffusion or count of equivalent paths. Where two fragments meet, a constant is per site, and is to be multiplied by both coverages. The adsorbate's atoms vibrate harmonically on a rigid slab, with imaginary modes and those under 50 cm⁻¹ raised to that, which understates the entropy of what is loosely bound.", "°C": [200, 300, 400], "forward": {"rev-vdW-DF2_zero_point_change_to_the_top_eV": -0.14, "rev-vdW-DF2_prefactor_over_the_top_at_300_°C_per_s": "3.9e+12", "log10_rate_constant_per_s": {"rev-vdW-DF2": [11.3, 11.5, 11.7], "r²SCAN+rVV10": [10.6, 11.0, 11.3], "optB88-vdW": [10.2, 10.7, 11.0], "RPBE": [9.3, 9.9, 10.4], "range": [2.0, 1.6, 1.3], "range_without_RPBE": [1.1, 0.8, 0.7]}}, "backward": {"rev-vdW-DF2_zero_point_change_to_the_top_eV": -0.01, "rev-vdW-DF2_prefactor_over_the_top_at_300_°C_per_s": "7.4e+12", "log10_rate_constant_per_s": {"rev-vdW-DF2": [7.0, 8.1, 8.8], "r²SCAN+rVV10": [5.9, 7.1, 8.0], "optB88-vdW": [6.7, 7.8, 8.6], "RPBE": [7.1, 8.1, 8.9], "range": [1.2, 1.0, 0.9], "range_without_RPBE": [1.1, 1.0, 0.8]}}}, "in_rev-vdW-DF2": {"apart": {"cyclo[CCHCH2CH2CHCH]*": "C to 2 Co; C to 1 Co (×3)", "cyclo[CCHCH2CHCHCH]*": "C to 3 Co; C to 1 Co (×4)", "H*": "H to 3 Co"}, "along_the_path": {"before": {"eV_against_the_top_on_the_structures_mesh": -0.25, "parting_C6–H8_Å": 1.13, "bonded": "C to 2 Co; C to 1 Co (×3)"}, "top": {"eV_against_the_top_on_the_structures_mesh": 0.0, "parting_C6–H8_Å": 1.47, "bonded": "C to 3 Co; C to 1 Co (×4); H to 1 Co"}, "after": {"eV_against_the_top_on_the_structures_mesh": -0.31, "parting_C6–H8_Å": 2.29, "bonded": "C to 3 Co; C to 1 Co (×4); H to 3 Co"}}, "at_the_top": {"bonds_to_the_slab_Å": {"C1–Co(s)": [1.94, 2.15, 2.28], "C2–Co(s)": [1.95], "C4–Co(s)": [2.22], "C6–Co(s)": [2.14], "H8–Co(s)": [1.6], "C12–Co(s)": [2.06]}, "own_bonds_Å": {"C1–C2": 1.47, "C2–C4": 1.46, "C4–C6": 1.47, "C6–C9": 1.53, "C1–C12": 1.43, "C9–C12": 1.52}, "bader_charge_e": -0.72, "bader_charges_e": {"C1": -0.32, "C2": -0.14, "C4": -0.17, "C6": -0.09, "C9": 0.05, "C12": -0.13}, "work_function_eV": {"clean": 5.21, "with_it": 4.16}, "d_band_centre_of_the_bonded_atoms_when_clean_eV": -1.39, "moment_of_the_cell_μB": {"clean": 106.89, "with_it": 104.29}, "largest_move_of_a_slab_atom_Å": 0.18, "wavenumbers_cm-1": "826i 101 133 159 243 265 322 422 456 518 542 578 631 704 746 820 835 884 912 922 955 1030 1084 1091 1158 1166 1212 1270 1296 1313 1327 1406 1628 2866 2926 2955 2995 3006 3022", "structure_Å": "C1 0.00 0.00 1.58; C2 1.24 0.73 1.90; H3 2.07 0.22 2.39; C4 1.17 2.19 1.94; H5 2.08 2.72 2.25; C6 -0.11 2.82 2.30; H7 0.01 3.75 2.87; H8 -0.95 3.49 1.29; C9 -1.14 1.85 2.88; H10 -2.13 2.32 2.95; H11 -0.82 1.61 3.91; C12 -1.22 0.57 2.06; H13 -2.06 -0.09 2.30; Co(s) 0.09 -1.29 0.13; Co(s) -1.20 0.84 0.01; Co(s) 1.36 0.85 -0.04; Co(s) 0.11 3.03 0.18"}}, "run_times": ["a search for a fragment's poses with the learned potential PET-MAD (77 atoms): 608 s on 16 vCPUs (Intel Xeon).", "a search for a step's saddles with the learned potential PET-MAD (77 atoms): 870 s on 16 vCPUs (AMD EPYC).", "rev-vdW-DF2 search for a saddle and its ends in our DFT code, with the learned potential PET-MAD choosing the steps (77 atoms): 699 s on 16 vCPUs (AMD EPYC).", "rev-vdW-DF2 relaxation of a slab in our DFT code (64 atoms): 82 s on 16 vCPUs (Intel Xeon).", "rev-vdW-DF2 single point on a slab in our DFT code, with a search for lower electronic states, 3 runs (64 to 77 atoms): 138 to 294 s each on 16 vCPUs (AMD EPYC, Intel Xeon).", "r²SCAN+rVV10 single point on a slab in our DFT code, with a search for lower electronic states, 2 runs (64 to 77 atoms): 241 to 1,022 s each on 16 vCPUs (AMD EPYC, Intel Xeon).", "optB88-vdW single point on a slab in our DFT code, with a search for lower electronic states, 2 runs (64 to 77 atoms): 277 to 519 s each on 16 vCPUs (Intel Xeon).", "RPBE single point on a slab in our DFT code, with a search for lower electronic states, 2 runs (64 to 77 atoms): 124 to 187 s each on 16 vCPUs (AMD EPYC, Intel Xeon).", "searches for saddles and their ends with a learned potential, and not DFT (77 atoms): 17 s on one shared H100.", "rev-vdW-DF2 force constants of an adsorbate by finite differences in our DFT code, 3 runs (77 atoms): 597 to 863 s each on 16 vCPUs (AMD EPYC, Intel Xeon)."]}